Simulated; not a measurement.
{"formula": "Ca2AuSb", "space_group": "Fm-3m", "property": "point defect", "of": {"defect": "Te on Sb's site"}, "method": {"name": "DD-RSH-CAM supercell at one k-point, with the atoms held where r²SCAN+rVV10 left them after a search in PBEsol, and corrected for its size", "program": "VASP 6.6.1, with our DFT code for the band gap and the permittivities, and pydefect 0.10.1 for the correction", "known_error": "Seventeen donors' levels were 0.19 eV from measured ones on average, but the six deeper than 0.1 eV were 0.4 off and the worst 1.7."}, "notes": ["Only the nearest neighbours are listed, so longer bonds may be left out.", "A shallow level's depth isn't the hybrid's own, since the model takes its mass and permittivity from the study in r²SCAN.", "The remaining notes are on the crystal's structure and ground state.", "The ground state's two gaps alone don't show whether spin–orbit coupling has inverted the bands.", "Without spin–orbit coupling, a narrow gap in r²SCAN+rVV10 of a compound of Sb, Te, Hg or Tl can be too wide as well as too narrow.", "With spin–orbit coupling a gap in r²SCAN+rVV10 is usually too narrow, unless the bands are inverted, so it needn't be nearer the real one than the gap without."], "caution": "Some of these results are doubtful; see the notes after them.", "structure": {"cell": {"a": 7.446}, "sites": [["Ca", "8c", 0.25, 0.25, 0.25], ["Au", "4a", 0, 0, 0], ["Sb", "4b", 0.5, 0.5, 0.5]], "relaxed_in": "r²SCAN+rVV10", "starting_structure": "a calculated one from the Open Quantum Materials Database"}, "values": {"host_band_gap_eV": 0.18, "stable_charges": [1, 0], "transition_levels": [{"charges": "+1/0", "above_valence_band_eV": 0.18, "below_conduction_band_eV": 0.0, "kind": "shallow donor"}]}, "ground_state": {"method": "r²SCAN+rVV10", "program": "our DFT code", "energy_above_hull_meV_per_atom": 43, "magnetic_order": "none"}, "notes_on_the_results": {"notes": ["Charges from +1 to −1 were calculated, in a supercell of 48 atoms whose images lie 10.5 Å apart. There, at one mean-value k-point, away from Γ, VASP relaxed ten defect structures with PBEsol, and then, with r²SCAN+rVV10, the best at each charge that the defect held. A relaxation stops, often at its first step in the second functional, once it is predicted to gain under 4 meV more in the first or 8 meV in the second, and that gain is counted. One that runs out of steps may have up to 50 meV left. The size correction (after Kumagai and Oba) uses a static permittivity of 47. Across a direct gap of only 0.50 eV that permittivity may be too large, and so the correction too small.", "VASP then ran DD-RSH-CAM on three of the defect's structures and on the perfect cell, with the atoms held. Those are the states that were stable in r²SCAN or might become so, and the hybrid hasn't tested any other charge. The valence-band top is the perfect cell's highest level, moved by r²SCAN's step from its k-point to the true top, and the gap of 0.2 eV is DD-RSH-CAM's by our DFT code. These values leave out spin–orbit coupling, which narrows the ground state's gap by 0.38 eV. DD-RSH-CAM's share of exact exchange falls from 100% at short range to 3% at long range, which is the inverse of the crystal's electronic permittivity, and is half way between at 0.4 Å. Where a band edge is made of d levels whose shell isn't full, DD-RSH-CAM's gap can be far too wide: by 1 to 3 eV in the monoxides from MnO to NiO (Liu et al., 2020, J. Phys.: Condens. Matter 32, 015502). In our tests it is 0.7 eV too wide in TiO₂, whose shell is empty, and in LiCoO₂, whose cobalt has no moment, it is 6.5 eV where HSE06 gives 4.2.", "As the Fermi level rises through the gap, the defect's charge goes from +1 to 0. (+1/0) is shallow: no deeper state of its electron was found, and a hydrogen-like model with a calculated band mass of 0.38 free-electron masses binds it by under 0.01 eV. No negative state was found to be stable in the gap (though the crossing (+1/−1) lies only 0.40 eV inside the conduction band).", "Counting from the valence-band top, the study from r²SCAN+rVV10's energies, in HSE06's gap of 0.4 eV, has (+1/0) shallow, under 0.01 eV from the conduction-band bottom by a hydrogen-like model.", "At a charge of +1, it has 8 Ca at 3.25 Å and 6 Au at 3.76 to 3.79 Å, where Sb had 8 Ca at 3.22 Å and 6 Au at 3.72 Å.", "At a charge of −1 the extra electrons spread widely from each of the search's usual starting structures that settled in PBEsol, whose conduction band lies too low. So four distorted starting structures were relaxed again at a k-point where that band lies 0.19 eV higher. None gave a settled structure with those electrons localised in the gap. A DX centre isn't ruled out.", "The remaining notes are on the crystal's structure and ground state.", "Another structure of this formula, one from our own calculations in space group P2_1/m, lies 42 meV per atom below the crystal."]}, "run_times": {"this_property": ["Our DFT code, r²SCAN DFPT permittivity and Born charges with their ground state (4 atoms, 7×7×7 k-mesh, 11×11×11 k-mesh for the density and further k-points of its own for the field's response): 72 s on 4 vCPUs (AMD EPYC).", "Our DFT code, RPA@r²SCAN dielectric matrix at one q-point with its ground state (4 atoms, 2×2×2 k-mesh, 926 empty bands, 150 eV screening cutoff): 4 s on 16 vCPUs (AMD EPYC).", "Our DFT code, DD-RSH-CAM single point (4 atoms, 5×5×5 k-mesh): 22 s on 16 vCPUs (Intel Xeon).", "Our DFT code, DD-RSH-CAM's screened stand-in single point with band energies (4 atoms, 5×5×5 k-mesh, bands at 2 k-points): 25 s on 16 vCPUs (Intel Xeon).", "Our DFT code, r²SCAN single point, 2 runs (4 atoms): 5 s (5×5×5 k-mesh) and 6 s (7×7×7 k-mesh) on 4 vCPUs (AMD EPYC).", "Our DFT code, r²SCAN single point with band energies, 4 runs (4 atoms, 6×6×6 k-mesh): from 6 s (bands at 18 k-points) to 7 s (bands at 21 k-points) on 4 vCPUs (AMD EPYC), summing to 26 s.", "Our DFT code, HSE06 single point with band energies (4 atoms, 5×5×5 k-mesh, bands at 3 k-points): 13 s on 16 vCPUs (AMD EPYC).", "Our DFT code, r²SCAN single point with band energies (4 atoms, 6×6×6 k-mesh, bands at 4 k-points): 6 s on 4 vCPUs (Intel Xeon).", "Our DFT code, r²SCAN DFPT Γ-point phonons, permittivity and Born charges with their ground state (4 atoms, 7×7×7 k-mesh, 11×11×11 k-mesh for the density and further k-points of its own for the field's response): 2.2 min on 4 vCPUs (Intel Xeon).", "pydefect, finite-size charge corrections, 12 runs: 2 to 3 s each on 4 vCPUs, summing to 28 s.", "Its runs, timed or not, include those on the perfect crystal, and the semilocal search for the defect's structures."]}}